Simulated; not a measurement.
{"formula": "NiPt3", "space_group": "P6_3/mmc", "property": "band gap", "method": {"name": "HSE06, without phonons or spin–orbit coupling", "program": "dft", "known_error": "In our tests HSE06 closed several narrow gaps, of up to 0.3 eV, and an optical one of 0.75 eV. A zero can also be false where the real crystal has a lower symmetry."}, "notes": ["The remaining notes are on the crystal's structure and ground state.", "r²SCAN can give a metal moments that are too large, or that the real one lacks, and can choose the wrong order."], "caution": "The crystal's structure or ground state is in some doubt; see the notes after the results.", "values": {"band_gap_eV": 0.0}, "structure": {"cell": {"a": 5.412, "c": 4.557}, "sites": [["Ni", "2c", "1/3", "2/3", 0.25], ["Pt", "6h", 0.8325, 0.665, 0.25]], "relaxed_in": "r²SCAN", "starting_structure": "a calculated one from the Alexandria database"}, "ground_state": {"method": "r²SCAN", "program": "dft", "energy_above_hull_meV_per_atom": 81, "band_gap_eV": 0.0, "band_gap_with_spin_orbit_eV": 0.0, "magnetic_order": "antiferromagnetic"}, "notes_on_the_results": {"notes": ["HSE06's result is from a start with a U on the d or f orbitals (but none in the result), which ends 12 meV per atom below the usual start, with no atom moved.", "The remaining notes are on the crystal's structure and ground state.", "Another structure of this formula, one built by analogy with a form of CoPt₃, in space group R-3m, lies 78 meV per atom below the crystal.", "In its magnetic order, a distortion strains the crystal by up to 0.2%, which is averaged out in the structure that is given."]}, "run_times": {"this_property": ["HSE06 single point with band energies, 2 runs (16 atoms, 64 k-points, bands at 9 k-points, spin-polarised): 2.5 to 3.2 min each on 16 vCPUs (AMD EPYC).", "HSE06 single point (16 atoms, 64 k-points, spin-polarised): 88 s on 16 vCPUs (AMD EPYC).", "Together these used 1.9 vCPU-hours."]}}